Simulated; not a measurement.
{"formula": "Nb2O5", "space_group": "P2_1/m", "property": "effective masses", "method": {"name": "r²SCAN+rVV10 without spin–orbit coupling or phonons, as the bare bands' conductivity masses, averaged over each edge's carriers at 300 K", "program": "The DFT code and BoltzTraP2 26.3.1", "known_error": "We have no test on bands as narrow as its holes', whose masses depend strongly on the functional, and whose real carriers often hop as small polarons, while in our tests the electrons' masses of 12 semiconductors were 8% off HSE06's."}, "notes": ["The layers lie in the ab plane.", "By the lengths of its bonds it only just counts as layered, so the mass within its layers needn't be that of separate sheets.", "A carrier's mass is the harmonic mean over directions.", "The distance to the next band is the least at one k-point, among the states within 0.1 eV of the edge.", "Coordinates of k are in the reciprocal axes of the conventional cell.", "The remaining notes are on the crystal's structure and ground state.", "In a wide-gap oxide of Ti, V, Nb, Ta, Mo or W, the gap in r²SCAN+rVV10 is typically 0 to 15% below the measured edge of absorption, by our tests."], "caution": "The crystal's structure or ground state is in some doubt; see the notes after the results.", "values": {"electron_mass_mₑ": 1.2, "electron_masses_by_direction_mₑ": {"along b": 0.75, "along a": 0.84, "along c": 24}, "electron_mass_within_layers_mₑ": 0.79, "electron_density_of_states_mass_mₑ": 2.7, "effective_density_of_conduction_states_at_300_K_per_cm3": 1.1e+20, "conduction_bottom_at": "Γ", "distance_to_the_next_conduction_band_eV": 0.0, "hole_mass_mₑ": 3.5, "hole_masses_by_direction_mₑ": {"at 23° from the normal to the bc plane": 2.9, "along b": 3.3, "at 23° from c": 5.0}, "hole_mass_within_layers_mₑ": 3.2, "hole_density_of_states_mass_mₑ": 3.9, "effective_density_of_valence_states_at_300_K_per_cm3": 1.9e+20, "valence_top_at": "zone-boundary point k = (0.5, 0, −0.5)", "distance_to_the_next_valence_band_eV": 0.0}, "measured": ["Measured on Nb2O5 (phase not stated): electron mass 3 m_e (density-of-states).", "Measured on Nb2O5 (α): electron mass 4 m_e (oxygen-deficient, n-type, Seebeck effect)."], "structure": {"cell": {"a": 6.658, "b": 3.792, "c": 6.843, "beta": 90.36}, "sites": [["Nb", "2e", 0.1984, 0.25, 0.106], ["Nb", "2e", 0.734, 0.25, 0.3088], ["O", "2e", 0.0327, 0.25, 0.3223], ["O", "2e", 0.251, 0.25, 0.7914], ["O", "2e", 0.459, 0.25, 0.1729], ["O", "2e", 0.6712, 0.25, 0.5511], ["O", "2e", 0.8585, 0.25, 0.9682]], "relaxed_in": "r²SCAN+rVV10", "starting_structure": "a calculated one from the Materials Project"}, "ground_state": {"method": "r²SCAN+rVV10", "program": "dft", "energy_above_hull_meV_per_atom": 68, "magnetic_order": "none"}, "notes_on_the_results": {"notes": ["The remaining notes are on the crystal's structure and ground state.", "The crystal's relaxation moved far from the starting structure.", "The crystal lies 68 meV per atom above another structure of this formula, a measured one (COD 1528678) in space group C2/c."]}, "run_times": {"this_property": ["r²SCAN+rVV10 single point with band energies, 5 runs (14 atoms, 48 k-points): from 7 s (bands at 91 k-points) to 9 s (bands at 320 k-points) on 16 vCPUs (AMD EPYC), summing to 39 s.", "r²SCAN+rVV10 single point with band energies (14 atoms, 48 k-points, bands at 1 k-point): 4 s on 4 vCPUs (AMD EPYC).", "BoltzTraP2, band interpolation and Boltzmann transport (14 atoms, 6 bands, 605 irreducible k-points): 7 s on 4 vCPUs (AMD EPYC).", "Together these used 11 vCPU-minutes."]}}